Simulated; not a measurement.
{"formula": "Sc2Cu6Zn", "space_group": "P-3m1", "property": "Bader charges", "method": {"name": "r²SCAN, with Bader's analysis of the density", "program": "our DFT code", "known_error": "In our tests on over 100 crystals, our DFT code's and VASP's mean charges of an element differed by 0.01 e in the median, and by about 0.3 e at most, in perchlorates, where our DFT code's match a calculation with all the electrons."}, "notes": ["A Bader charge is not an oxidation state: in a salt it's usually smaller, and in an alloy it also counts how the atoms share the space.", "Our own script averages the atoms' charges, and gives any maximum of the density on a bond between two like atoms of a non-metal or metalloid to those atoms.", "Electrons between the atoms, as in an electride, count as an atom's unless the density has a maximum there."], "structure": {"cell": {"a": 5.168, "c": 5.568}, "sites": [["Sc", "2d", "1/3", "2/3", 0.1458], ["Cu", "6i", 0.1766, 0.8234, 0.6651], ["Zn", "1a", 0, 0, 0]], "relaxed_in": "r²SCAN", "starting_structure": "a calculated one from the Alexandria database"}, "values": {"mean_charges_e": {"Sc": 1.61, "Cu": -0.48, "Zn": -0.34}, "mean_basin_volumes_Å3": {"Sc": 11.4, "Cu": 15.1, "Zn": 15.6}}, "ground_state": {"method": "r²SCAN", "program": "our DFT code", "energy_above_hull_meV_per_atom": 69, "magnetic_order": "none"}, "run_times": {"this_property": ["Our DFT code, r²SCAN single point with Bader charges (9 atoms, 900 k-points): 55 s on 4 vCPUs (Intel Xeon)."]}}